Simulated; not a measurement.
{"formula": "VO", "space_group": "Pmmn", "property": "the gap in a hybrid made for molecules, with unscreened exchange at long range", "method": {"name": "a long-range corrected hybrid, starting from the crystal as relaxed in r²SCAN+U (U = 1 eV on V)", "program": "dft", "settings": {"hybrid": "CAM-B3LYP"}, "run_in": "CAM-B3LYP", "as_run": ["The DFT code calculated the crystal as relaxed in r²SCAN+U, with no atom moved and in its magnetic order, in CAM-B3LYP, which has 19% exact exchange at short range and 65% at long range, with parameters fitted to molecules."], "in_general": "CAM-B3LYP (Yanai et al., 2004) and LC-ωPBE (Vydrov and Scuseria, 2006) lack a crystal's screening. Spin–orbit coupling and zero-point motion are left out. Allowing for those, in our tests CAM-B3LYP's gaps were 1 to 3 eV too wide in semiconductors and main-group oxides, and LC-ωPBE's 4 to 5, reaching 5 and 7 with partly filled d shells. CAM-B3LYP was within about 1 eV in alkali halides and alkaline-earth fluorides. The DFT code gives the levels and the moments. Our own scripts find the band edges, taking levels between the k-mesh's points from a like hybrid of shorter range.", "caveats": ["Real VO has many of both its V and its O sites empty. This is the ideal structure, with none empty."]}, "notes": ["The DFT code calculated the crystal as relaxed in r²SCAN+U, with no atom moved and in its magnetic order, in CAM-B3LYP, which has 19% exact exchange at short range and 65% at long range, with parameters fitted to molecules."], "structure": {"origin_choice": 2, "cell": {"a": 3.149, "b": 4.299, "c": 2.958}, "sites": [["V", "2a", 0.25, 0.25, 0.2146], ["O", "2b", 0.25, 0.75, 0.2819]], "relaxed_in": "r²SCAN+U (U = 1 eV on V)", "starting_structure": "a calculated one from the Materials Project"}, "values": {"band_gap_by_CAM-B3LYP_in_eV": 6.82}, "notes_on_the_results": {"notes": ["Band gap (CAM-B3LYP): 6.82 eV, indirect. The least direct gap is 7.03 eV. That is in the zone of the magnetic cell, which is twice as large as the crystal's primitive cell and folds its bands. r²SCAN+U's own gap is 2.28 eV, and its least direct gap is 2.69 eV.", "Moments in CAM-B3LYP: V 2.22 (2.17 before) μB, with a net moment of 0.00 μB per formula unit."]}, "run_times": {"this_calculation": ["CAM-B3LYP single point (8 atoms, 108 k-points, spin-polarised): 28 s on 16 vCPUs (Intel Xeon).", "The DFT code, double-range-separated hybrid single point with band energies (8 atoms, 108 k-points, bands at 13 k-points, spin-polarised): 2.8 min on 16 vCPUs (Intel Xeon).", "Together these used 52 vCPU-minutes."]}}